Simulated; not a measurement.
{"formula": "Ti5MnFe4", "space_group": "P4/mmm", "property": "phonon-limited electrical resistivity", "method": {"name": "An attempt at harmonic phonons and their coupling to each spin's electrons by linear response in PBEsol, without spin–orbit coupling", "program": "dft", "known_error": "It leaves out magnons and disorder of the spins, and in our tests it gave 0.24 to 0.79 times the measured resistivities of seven magnets that are ordered at 300 K, and Fe's current a polarisation of 21%, against 77% measured in a film (arXiv:2412.20531)."}, "notes": ["It's in PBEsol since we don't run r²SCAN's linear response on magnets.", "The remaining notes are on the crystal's structure and ground state.", "r²SCAN puts the magnetic metals Cr, Fe and Co too low in energy beside many of their compounds, so one that has been made can seem unstable, most of all where that element is among its competing phases.", "r²SCAN can give a metal moments that are too large, or that the real one lacks, and can choose the wrong order."], "caution": "The crystal's structure or ground state is in some doubt; see the notes after the results.", "structure": {"cell": {"a": 2.942, "c": 14.763}, "sites": [["Ti", "1a", 0, 0, 0], ["Ti", "2g", 0, 0, 0.1996], ["Ti", "2g", 0, 0, 0.3992], ["Mn", "1d", 0.5, 0.5, 0.5], ["Fe", "2h", 0.5, 0.5, 0.099], ["Fe", "2h", 0.5, 0.5, 0.297]], "relaxed_in": "r²SCAN", "starting_structure": "a calculated one from the Open Quantum Materials Database"}, "values": {"resistivity_300K_microohm_cm": null}, "ground_state": {"method": "r²SCAN", "program": "dft", "energy_above_hull_meV_per_atom": 7, "magnetic_order": "ferromagnetic", "kind_of_order_is_decided_in_this_method": false}, "notes_on_the_results": {"notes": ["No value is given. PBEsol loses its moments, so the response would be of another state than the ground state's. Either state may be the real one.", "The remaining notes are on the crystal's structure and ground state.", "The magnetic order is undecided, since the lowest states are too close to rank with confidence."]}, "run_times": {"this_property": ["PBEsol single point, 3 runs (10 atoms): from 9 s (64 k-points, spin-polarised) to 42 s (864 k-points, spin-polarised) on 4 vCPUs (Intel Xeon), summing to 69 s.", "PBEsol relaxation (10 atoms, 324 k-points, spin-polarised, 5 steps): 27 s on 16 vCPUs (Intel Xeon).", "Together these used 12 vCPU-minutes."]}}